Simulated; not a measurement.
{"formula": "Mg2Rh5AlB2", "space_group": "P4/mbm", "property": "electric field gradients and quadrupole couplings", "method": {"name": "r²SCAN", "program": "dft", "known_error": "In our tests on 74 crystals, 83 quadrupole couplings of various elements lay typically 10% from the measured ones, and within 25% four times in five, though small ones can be far off."}, "notes": ["The gradients are for atoms at rest. Vzz is the tensor's principal value of largest size. A coupling is the size of eQVzz/h, for the isotope's tabulated quadrupole moment Q (Stone, IAEA, INDC(NDS)-0833, 2021). A site's number counts its element's sites in the structure's order."], "caution": "Some of these results are doubtful; see the notes after them.", "structure": {"cell": {"a": 9.324, "c": 2.907}, "sites": [["Mg", "4g", 0.1762, 0.6762, 0], ["Rh", "2c", 0, 0.5, 0.5], ["Rh", "8j", 0.0708, 0.2149, 0.5], ["Al", "2a", 0, 0, 0], ["B", "4g", 0.3739, 0.8739, 0]], "relaxed_in": "r²SCAN", "starting_structure": "a calculated one from the Materials Cloud three-dimensional crystals database, as copied in the data set Massive Atomic Diversity"}, "values": {"sites": {"Mg": {"Vzz_1e21_V_per_m2": -0.44, "asymmetry": 0.35, "isotope": "25Mg", "quadrupole_coupling_size_MHz": 2.12, "highest_NQR_line_MHz": 0.621}, "Rh1": {"Vzz_1e21_V_per_m2": -5.24, "asymmetry": 0.39}, "Rh2": {"Vzz_1e21_V_per_m2": 0.94, "asymmetry": 1.0}, "Al": {"Vzz_1e21_V_per_m2": 0.67, "asymmetry": 0.0, "Vzz_axis": "along c", "isotope": "27Al", "quadrupole_coupling_size_MHz": 2.37, "highest_NQR_line_MHz": 0.712}, "B": {"Vzz_1e21_V_per_m2": 0.3, "asymmetry": 0.14, "isotope": "11B", "quadrupole_coupling_size_MHz": 0.294, "highest_NQR_line_MHz": 0.147}}}, "ground_state": {"method": "r²SCAN", "program": "dft", "energy_above_hull_meV_per_atom": 0, "magnetic_order": "none"}, "notes_on_the_results": {"notes": ["By Löwdin's projections, Al's p orbital along the axis of Vzz holds 0.72 electrons, and the two across it 0.84 each on average. These counts move charge from anions to cations, so they compare only between sites with like neighbours, and to about 0.03 electron. In our tests an imbalance of under 0.2 electron followed the gradient poorly.", "At Mg, Rh1, Rh2 and B, a coarser mesh of k-points may change the gradient by up to a quarter, or by 0.04 × 10²¹ V/m² where it is small.", "Where the asymmetry is near 1, Vzz's sign and axis say little."]}, "run_times": {"this_property": ["r²SCAN single point with electric field gradients, 2 runs (20 atoms): 11 s (352 k-points) and 18 s (750 k-points) on 16 vCPUs (AMD EPYC).", "r²SCAN single point (20 atoms, 352 k-points): 29 s on 16 vCPUs (Intel Xeon).", "Together these used 15 vCPU-minutes."]}}